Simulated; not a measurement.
{"series": "Guests making the same hops into vacancies of amorphous WN: hop 3, between sites of W", "what_changes": "the guest", "about": "These values are gathered from the members' own records, and the series may have further members that aren't given here. A pair of members is compared in the methods that have both. The methods disagree on it if two put it in opposite orders, each by more than any stated margin, and it's otherwise too close to tell if one is within that margin. Signs are counted likewise. A percentage is null where the mean size is within the margin. Agreement between methods doesn't show that they're right.", "quantities": [{"quantity": "the energy of putting the guest on that site, against both elements, in eV", "methods_and_checks": ["Plane-wave PAW DFT, on paths that a learned potential proposed, in cells of 100 to 120 atoms that learned potentials quenched. The other methods are single points on them, and PBEsol's and RPBE's are scaled to their own volumes. This sort of host hasn't been checked. In metallic glasses, changes between guests in the main method's mean activation over the host's own atom missed those in measured activation energies of diffusion by 105% of their size. Sites differ, and one guest's barriers in one host scatter by a median 60% of their mean."], "members": [{"member": "Li", "r²SCAN": -1.45, "PBEsol": -1.06, "RPBE": -1.38}, {"member": "Be", "r²SCAN": -1.11, "PBEsol": -0.65, "RPBE": -0.94}, {"member": "B", "r²SCAN": 0.41, "PBEsol": 0.61}, {"member": "Na", "r²SCAN": -0.28, "PBEsol": 0.16, "RPBE": -0.05}, {"member": "Mg", "r²SCAN": -1.56, "PBEsol": -1.16, "RPBE": -1.27}, {"member": "Al", "r²SCAN": -1.53, "PBEsol": -1.19, "RPBE": -1.2}, {"member": "Si", "r²SCAN": -0.48, "PBEsol": -0.31}, {"member": "P", "r²SCAN": 1.21, "PBEsol": 1.32, "RPBE": 1.41}, {"member": "K", "r²SCAN": 1.73, "PBEsol": 1.95, "RPBE": 2.07}, {"member": "Ti", "r²SCAN": -2.84, "PBEsol": -2.6, "RPBE": -2.53}, {"member": "V", "r²SCAN": -1.7, "PBEsol": -1.46, "RPBE": -1.5}, {"member": "Cr"}, {"member": "Mn"}, {"member": "Fe"}, {"member": "Co"}, {"member": "Ni"}, {"member": "Cu", "note": "With no vacancy beside it, the guest slid 1.0 Å off the site.", "r²SCAN": 0.66, "PBEsol": 0.9, "RPBE": 0.72}, {"member": "Zn", "r²SCAN": 0.31, "PBEsol": 0.63}, {"member": "Ga", "r²SCAN": 0.52, "PBEsol": 0.7, "RPBE": 0.76}, {"member": "Ge", "r²SCAN": 1.89, "PBEsol": 1.86, "RPBE": 1.95}, {"member": "Y", "r²SCAN": -2.56, "PBEsol": -2.4, "RPBE": -2.21}, {"member": "Zr", "r²SCAN": -2.86, "PBEsol": -2.58, "RPBE": -2.48}, {"member": "Nb", "r²SCAN": -1.6, "PBEsol": -1.46, "RPBE": -1.45}, {"member": "Mo", "r²SCAN": -0.31, "PBEsol": -0.28, "RPBE": -0.3}, {"member": "Ru", "r²SCAN": 1.23, "PBEsol": 1.39, "RPBE": 1.22}, {"member": "Rh", "PBEsol": 1.59, "RPBE": 1.42}, {"member": "Pd", "note": "With no vacancy beside it, the guest slid 1.0 Å off the site.", "r²SCAN": 1.25, "PBEsol": 1.31, "RPBE": 1.22}, {"member": "Ag", "note": "With no vacancy beside it, the guest slid 1.0 Å off the site.", "r²SCAN": 1.86, "PBEsol": 1.98, "RPBE": 1.9}, {"member": "In", "r²SCAN": 1.66, "PBEsol": 1.85, "RPBE": 1.93}, {"member": "Sn", "r²SCAN": 2.29, "PBEsol": 2.37, "RPBE": 2.42}, {"member": "Sb", "r²SCAN": 3.55, "PBEsol": 3.22, "RPBE": 3.37}, {"member": "La", "r²SCAN": -1.26, "PBEsol": -1.12, "RPBE": -0.98}, {"member": "Hf", "r²SCAN": -2.83, "PBEsol": -2.59, "RPBE": -2.44}, {"member": "Ta", "r²SCAN": -1.55, "PBEsol": -1.4, "RPBE": -1.39}, {"member": "Re", "r²SCAN": 0.91, "PBEsol": 0.91, "RPBE": 0.87}, {"member": "Ir", "r²SCAN": 2.18, "PBEsol": 2.3, "RPBE": 2.12}, {"member": "Pt", "PBEsol": 2.19, "RPBE": 2.02}, {"member": "Au", "note": "With no vacancy beside it, the guest slid 1.0 Å off the site.", "r²SCAN": 2.35, "PBEsol": 2.35, "RPBE": 2.31}, {"member": "Bi", "r²SCAN": 3.89, "PBEsol": 3.53, "RPBE": 3.72}]}, {"quantity": "the guest's binding to the vacancy, positive where they attract, in eV", "methods_and_checks": ["Plane-wave PAW DFT, on paths that a learned potential proposed, in cells of 100 to 120 atoms that learned potentials quenched. The other methods are single points on them, and PBEsol's and RPBE's are scaled to their own volumes. This sort of host hasn't been checked. In metallic glasses, changes between guests in the main method's mean activation over the host's own atom missed those in measured activation energies of diffusion by 105% of their size. Sites differ, and one guest's barriers in one host scatter by a median 60% of their mean."], "members": [{"member": "Li", "note": "The guest's places with and without the vacancy are 2.0 Å apart, so the difference between two sites would count as binding."}, {"member": "Be", "note": "The guest's places with and without the vacancy are 1.3 Å apart, so the difference between two sites might count as binding."}, {"member": "B", "note": "The guest's places with and without the vacancy are 1.2 Å apart, so the difference between two sites might count as binding."}, {"member": "Na", "note": "The guest's places with and without the vacancy are 1.9 Å apart, so the difference between two sites would count as binding."}, {"member": "Mg", "note": "The pair falls from its start with hardly any barrier, so that is no resting place."}, {"member": "Al", "PBEsol": -0.72, "RPBE": -0.59}, {"member": "Si", "r²SCAN": -0.37, "PBEsol": -0.35, "RPBE": -0.36}, {"member": "P", "r²SCAN": -0.15, "PBEsol": -0.03, "RPBE": -0.16}, {"member": "K", "note": "The guest's places with and without the vacancy are 1.8 Å apart, so the difference between two sites would count as binding."}, {"member": "Ti", "r²SCAN": -0.67, "PBEsol": -0.68, "RPBE": -0.65}, {"member": "V", "r²SCAN": -0.51, "PBEsol": -0.47, "RPBE": -0.49}, {"member": "Cr"}, {"member": "Mn"}, {"member": "Fe"}, {"member": "Co"}, {"member": "Ni"}, {"member": "Cu", "note": "The guest's places with and without the vacancy are 1.9 Å apart, so the difference between two sites would count as binding."}, {"member": "Zn", "note": "The guest's places with and without the vacancy are 2.0 Å apart, so the difference between two sites would count as binding."}, {"member": "Ga", "note": "The guest's places with and without the vacancy are 2.0 Å apart, so the difference between two sites would count as binding."}, {"member": "Ge", "note": "Its record lists a doubt.", "r²SCAN": -0.38, "PBEsol": -0.39, "RPBE": -0.38}, {"member": "Y", "note": "The guest's places with and without the vacancy are 1.9 Å apart, so the difference between two sites would count as binding."}, {"member": "Zr", "r²SCAN": -0.76, "PBEsol": -0.67, "RPBE": -0.66}, {"member": "Nb", "r²SCAN": -0.46, "PBEsol": -0.44, "RPBE": -0.44}, {"member": "Mo", "r²SCAN": -0.21, "PBEsol": -0.2, "RPBE": -0.19}, {"member": "Ru", "r²SCAN": -0.86, "PBEsol": -0.67, "RPBE": -0.73}, {"member": "Rh", "r²SCAN": -1.11, "PBEsol": -1.0, "RPBE": -0.96}, {"member": "Pd", "note": "The guest's places with and without the vacancy are 2.0 Å apart, so the difference between two sites would count as binding."}, {"member": "Ag", "note": "The guest's places with and without the vacancy are 1.7 Å apart, so the difference between two sites might count as binding."}, {"member": "In", "note": "The guest's places with and without the vacancy are 1.9 Å apart, so the difference between two sites would count as binding."}, {"member": "Sn", "note": "The guest's places with and without the vacancy are 1.9 Å apart, so the difference between two sites would count as binding."}, {"member": "Sb", "note": "The guest's places with and without the vacancy are 1.7 Å apart, so the difference between two sites might count as binding."}, {"member": "La", "note": "The guest's places with and without the vacancy are 1.8 Å apart, so the difference between two sites might count as binding."}, {"member": "Hf", "PBEsol": -0.66, "RPBE": -0.6}, {"member": "Ta", "r²SCAN": -0.31, "PBEsol": -0.29, "RPBE": -0.29}, {"member": "Re", "r²SCAN": 0.05, "PBEsol": 0.05, "RPBE": 0.06}, {"member": "Ir", "note": "The guest's places with and without the vacancy are 2.0 Å apart, so the difference between two sites would count as binding."}, {"member": "Pt", "note": "Its record lists a doubt.", "r²SCAN": -1.04, "PBEsol": -1.04, "RPBE": -1.04}, {"member": "Au", "note": "Its record lists a doubt.", "r²SCAN": -0.7, "PBEsol": -0.79, "RPBE": -0.65}, {"member": "Bi", "note": "The guest's places with and without the vacancy are 1.4 Å apart, so the difference between two sites might count as binding."}]}, {"quantity": "the hop's barrier, in eV", "methods_and_checks": ["Plane-wave PAW DFT, on paths that a learned potential proposed, in cells of 100 to 120 atoms that learned potentials quenched. The other methods are single points on them, and PBEsol's and RPBE's are scaled to their own volumes. This sort of host hasn't been checked. In metallic glasses, changes between guests in the main method's mean activation over the host's own atom missed those in measured activation energies of diffusion by 105% of their size. Sites differ, and one guest's barriers in one host scatter by a median 60% of their mean."], "members": [{"member": "Li", "note": "From both sites the guest relaxed to within 1 Å of one place, so it makes no hop between them."}, {"member": "Be", "note": "Its record lists a doubt.", "r²SCAN": 0.34, "PBEsol": 0.29, "RPBE": 0.41}, {"member": "B", "r²SCAN": 0.8, "PBEsol": 0.75, "RPBE": 0.75}, {"member": "Na", "note": "From both sites the guest relaxed to within 1 Å of one place, so it makes no hop between them."}, {"member": "Mg", "note": "The guest hardly rests at its start, as its path rises by under 0.05 eV, on the band or in the single points."}, {"member": "Al", "r²SCAN": 0.13, "PBEsol": 0.13, "RPBE": 0.13}, {"member": "Si", "r²SCAN": 0.36, "PBEsol": 0.33, "RPBE": 0.32}, {"member": "P", "r²SCAN": 0.24, "PBEsol": 0.24, "RPBE": 0.19}, {"member": "K", "note": "From both sites the guest relaxed to within 1 Å of one place, so it makes no hop between them."}, {"member": "Ti", "r²SCAN": 0.81, "PBEsol": 0.87, "RPBE": 0.77}, {"member": "V", "r²SCAN": 0.95, "PBEsol": 1.08, "RPBE": 0.93}, {"member": "Cr"}, {"member": "Mn"}, {"member": "Fe"}, {"member": "Co"}, {"member": "Ni"}, {"member": "Cu", "note": "The guest hardly rests at its start, as its path rises by under 0.05 eV, on the band or in the single points."}, {"member": "Zn", "note": "Its record lists a doubt.", "r²SCAN": 0.07, "PBEsol": 0.08, "RPBE": 0.1}, {"member": "Ga", "note": "Its record lists a doubt.", "r²SCAN": 0.19, "PBEsol": 0.22, "RPBE": 0.24}, {"member": "Ge", "note": "Its record lists a doubt.", "r²SCAN": 0.05, "PBEsol": 0.03, "RPBE": 0.02}, {"member": "Y", "note": "From both sites the guest relaxed to within 1 Å of one place, so it makes no hop between them."}, {"member": "Zr", "PBEsol": 0.6}, {"member": "Nb", "r²SCAN": 1.09, "PBEsol": 1.19, "RPBE": 1.15}, {"member": "Mo", "r²SCAN": 1.36, "PBEsol": 1.47, "RPBE": 1.39}, {"member": "Ru", "r²SCAN": 0.55}, {"member": "Rh", "r²SCAN": 0.11, "PBEsol": 0.1, "RPBE": 0.07}, {"member": "Pd", "note": "Its record lists a doubt.", "r²SCAN": 0.09, "PBEsol": 0.09, "RPBE": 0.03}, {"member": "Ag", "note": "Its record lists a doubt.", "r²SCAN": 0.07, "PBEsol": 0.04, "RPBE": 0.01}, {"member": "In", "note": "Its record lists a doubt.", "r²SCAN": 0.3, "PBEsol": 0.34, "RPBE": 0.34}, {"member": "Sn", "note": "Its record lists a doubt.", "r²SCAN": 0.39, "PBEsol": 0.26, "RPBE": 0.21}, {"member": "Sb", "note": "The guest hardly rests at its start, as its path rises by under 0.05 eV, on the band or in the single points."}, {"member": "La", "note": "From both sites the guest relaxed to within 1 Å of one place, so it makes no hop between them."}, {"member": "Hf", "r²SCAN": 0.79, "PBEsol": 0.79, "RPBE": 0.83}, {"member": "Ta", "r²SCAN": 1.38, "PBEsol": 1.46, "RPBE": 1.44}, {"member": "W", "r²SCAN": 1.75, "PBEsol": 1.77, "RPBE": 1.7}, {"member": "Re", "r²SCAN": 1.4, "PBEsol": 1.45, "RPBE": 1.35}, {"member": "Ir", "note": "Its record lists a doubt.", "r²SCAN": 0.36, "PBEsol": 0.31, "RPBE": 0.3}, {"member": "Pt", "note": "Its record lists a doubt.", "r²SCAN": 0.07, "PBEsol": 0.1, "RPBE": 0.07}, {"member": "Au", "note": "Its record lists a doubt.", "r²SCAN": 0.22, "PBEsol": 0.17, "RPBE": 0.07}, {"member": "Bi", "note": "From both sites the guest relaxed to within 1 Å of one place, so it makes no hop between them."}]}, {"quantity": "the energy of forming the vacancy beside the guest and making the hop, over that for the host's own atom, in eV", "methods_and_checks": ["Plane-wave PAW DFT, on paths that a learned potential proposed, in cells of 100 to 120 atoms that learned potentials quenched. The other methods are single points on them, and PBEsol's and RPBE's are scaled to their own volumes. This sort of host hasn't been checked. In metallic glasses, changes between guests in the main method's mean activation over the host's own atom missed those in measured activation energies of diffusion by 105% of their size. Sites differ, and one guest's barriers in one host scatter by a median 60% of their mean."], "members": [{"member": "Li", "note": "From both sites the guest relaxed to within 1 Å of one place, so it makes no hop between them."}, {"member": "Be", "note": "The guest's places with and without the vacancy are 1.3 Å apart, so the difference between two sites might count as binding."}, {"member": "B", "note": "The guest's places with and without the vacancy are 1.2 Å apart, so the difference between two sites might count as binding."}, {"member": "Na", "note": "From both sites the guest relaxed to within 1 Å of one place, so it makes no hop between them."}, {"member": "Mg", "note": "The guest hardly rests at its start, as its path rises by under 0.05 eV, on the band or in the single points."}, {"member": "Al", "r²SCAN": -0.98, "PBEsol": -0.92, "RPBE": -0.98}, {"member": "Si", "r²SCAN": -1.02, "PBEsol": -1.1, "RPBE": -1.02}, {"member": "P", "r²SCAN": -1.35, "PBEsol": -1.5, "RPBE": -1.36}, {"member": "K", "note": "From both sites the guest relaxed to within 1 Å of one place, so it makes no hop between them."}, {"member": "Ti", "r²SCAN": -0.27, "PBEsol": -0.22, "RPBE": -0.28}, {"member": "V", "r²SCAN": -0.29, "PBEsol": -0.22, "RPBE": -0.29}, {"member": "Cr"}, {"member": "Mn"}, {"member": "Fe"}, {"member": "Co"}, {"member": "Ni"}, {"member": "Cu", "note": "The guest hardly rests at its start, as its path rises by under 0.05 eV, on the band or in the single points."}, {"member": "Zn", "note": "The guest's places with and without the vacancy are 2.0 Å apart, so the difference between two sites would count as binding."}, {"member": "Ga", "note": "The guest's places with and without the vacancy are 2.0 Å apart, so the difference between two sites would count as binding."}, {"member": "Ge", "note": "Its record lists a doubt.", "r²SCAN": -1.32, "PBEsol": -1.36, "RPBE": -1.3}, {"member": "Y", "note": "From both sites the guest relaxed to within 1 Å of one place, so it makes no hop between them."}, {"member": "Zr", "r²SCAN": -0.45, "PBEsol": -0.5}, {"member": "Nb", "r²SCAN": -0.2, "PBEsol": -0.14, "RPBE": -0.11}, {"member": "Mo", "r²SCAN": -0.18, "PBEsol": -0.1, "RPBE": -0.12}, {"member": "Ru", "r²SCAN": -0.33, "PBEsol": -0.46}, {"member": "Rh", "PBEsol": -0.67, "RPBE": -0.67}, {"member": "Pd", "note": "The guest's places with and without the vacancy are 2.0 Å apart, so the difference between two sites would count as binding."}, {"member": "Ag", "note": "The guest's places with and without the vacancy are 1.7 Å apart, so the difference between two sites might count as binding."}, {"member": "In", "note": "The guest's places with and without the vacancy are 1.9 Å apart, so the difference between two sites would count as binding."}, {"member": "Sn", "note": "The guest's places with and without the vacancy are 1.9 Å apart, so the difference between two sites would count as binding."}, {"member": "Sb", "note": "The guest hardly rests at its start, as its path rises by under 0.05 eV, on the band or in the single points."}, {"member": "La", "note": "From both sites the guest relaxed to within 1 Å of one place, so it makes no hop between them."}, {"member": "Hf", "r²SCAN": -0.32, "PBEsol": -0.32, "RPBE": -0.28}, {"member": "Ta", "r²SCAN": -0.06, "PBEsol": -0.02, "RPBE": 0.03}, {"member": "Re", "r²SCAN": -0.4, "PBEsol": -0.37}, {"member": "Ir", "note": "The guest's places with and without the vacancy are 2.0 Å apart, so the difference between two sites would count as binding."}, {"member": "Pt", "note": "Its record lists a doubt.", "RPBE": -0.59}, {"member": "Au", "note": "Its record lists a doubt.", "r²SCAN": -0.83, "PBEsol": -0.81, "RPBE": -0.98}, {"member": "Bi", "note": "From both sites the guest relaxed to within 1 Å of one place, so it makes no hop between them."}]}]}